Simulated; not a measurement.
{"formula": "Ag2InGaTe2Se2", "space_group": "C2", "property": "band gap", "method": {"name": "HSE06, without phonons or spin–orbit coupling, but for the values that name the coupling", "program": "dft", "known_error": "In our tests on 80 compounds of Cu or Ag, HSE06 missed the measured gap by 0.35 eV on average, and was usually too narrow."}, "notes": ["The change that spin–orbit coupling makes to the gap is from HSE06 made self-consistent with it."], "structure": {"cell": {"a": 8.828, "b": 11.859, "c": 6.145, "beta": 134.27}, "sites": [["Ag", "2a", 0, 0, 0], ["Ag", "2b", 0, 0.7805, 0.5], ["In", "2a", 0, 0.5126, 0], ["Ga", "2b", 0, 0.2735, 0.5], ["Te", "4c", 0.2359, 0.148, 0.4862], ["Se", "4c", 0.2249, 0.3868, 0.9615]], "relaxed_in": "r²SCAN+rVV10", "starting_structure": "a calculated one from the Materials Project"}, "values": {"band_gap_eV": 1.15, "gap_type": "direct", "valence_top_at": "Γ", "conduction_bottom_at": "Γ", "least_direct_gap_eV": 1.15, "band_gap_with_spin_orbit_eV": 0.96, "least_direct_gap_with_spin_orbit_eV": 0.96}, "ground_state": {"method": "r²SCAN+rVV10", "program": "dft", "energy_above_hull_meV_per_atom": 23, "band_gap_eV": 0.64, "band_gap_with_spin_orbit_eV": 0.5, "magnetic_order": "none"}, "run_times": {"this_property": ["HSE06 single point with band energies, 2 runs (8 atoms): 39 s (16 k-points, bands at 1 k-point) and 2.1 min (75 k-points, bands at 3 k-points) on 16 vCPUs (AMD EPYC).", "HSE06+SOC single point with band energies (8 atoms, 16 k-points, bands at 1 k-point): 3.5 min on 16 vCPUs (AMD EPYC).", "Together these used 99 vCPU-minutes."]}}